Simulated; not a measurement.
{"formula": "LaRh4B4", "space_group": "P4_2/n", "property": "electric field gradients and quadrupole couplings", "method": {"name": "r²SCAN", "program": "dft", "known_error": "In our tests on 74 crystals, 83 quadrupole couplings of various elements lay typically 10% from the measured ones, and within 25% four times in five, though small ones can be far off."}, "notes": ["The gradients are for atoms at rest. Vzz is the tensor's principal value of largest size. A coupling is the size of eQVzz/h, for the isotope's tabulated quadrupole moment Q (Stone, IAEA, INDC(NDS)-0833, 2021)."], "caution": "Some of these results are doubtful; see the notes after them.", "structure": {"origin_choice": 2, "cell": {"a": 7.599, "c": 3.989}, "sites": [["La", "2a", 0.25, 0.25, 0.25], ["Rh", "8g", 0.0946, 0.6389, 0.1427], ["B", "8g", 0.0373, 0.9111, 0.144]], "relaxed_in": "r²SCAN", "starting_structure": "a calculated one from the Alexandria database"}, "values": {"sites": {"La": {"Vzz_1e21_V_per_m2": 15.5, "asymmetry": 0.0, "isotope": "139La", "quadrupole_coupling_size_MHz": 77.2, "highest_NQR_line_MHz": 16.5}, "Rh": {"Vzz_1e21_V_per_m2": 3.23, "asymmetry": 0.97}, "B": {"Vzz_1e21_V_per_m2": 1.13, "asymmetry": 0.75, "Vzz_axis": "at right angles to c", "isotope": "11B", "quadrupole_coupling_size_MHz": 1.11, "highest_NQR_line_MHz": 0.606}}}, "ground_state": {"method": "r²SCAN", "program": "dft", "energy_above_hull_meV_per_atom": 19, "magnetic_order": "none"}, "notes_on_the_results": {"notes": ["By Löwdin's projections, B's p orbital along the axis of Vzz holds 0.75 electrons, and the two across it 0.87 each on average. These counts move charge from anions to cations, so they compare only between sites with like neighbours, and to about 0.03 electron. In our tests an imbalance of under 0.2 electron followed the gradient poorly.", "At La and Rh, a coarser mesh of k-points may change the gradient by up to a quarter, or by 0.04 × 10²¹ V/m² where it is small.", "Where the asymmetry is near 1, Vzz's sign and axis say little."]}, "run_times": {"this_property": ["r²SCAN single point with electric field gradients, 2 runs (18 atoms): 11 s (400 k-points) and 17 s (784 k-points) on 16 vCPUs (AMD EPYC).", "r²SCAN single point (18 atoms, 400 k-points): 17 s on 16 vCPUs (AMD EPYC).", "Together these used 12 vCPU-minutes."]}}